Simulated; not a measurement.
{"series": "Defects on O's site in α-Ga2O3, at a charge of 0, as scatterers of heat", "what_changes": "the guest", "about": "These values are gathered from the members' own records, and the series may have further members that aren't given here. A pair of members is compared in the methods that have both. The methods disagree on it if two put it in opposite orders, each by more than any stated margin, and it's otherwise too close to tell if one is within that margin. Signs are counted likewise. A percentage is null where the mean size is within the margin. Agreement between methods doesn't show that they're right.", "quantities": [{"quantity": "the thermal resistivity that 1e20 defects per cm³ add at 300 K, in m K/kW", "methods_and_checks": ["Each value is from VASP's force constants in that method, our T-matrix for one defect, and phono3py's Boltzmann equation, with our own sum over the three lowest branches. HSE06 and PBEsol take part of their force constants from r²SCAN, so the three aren't independent. Scattering by free carriers is left out, and for dopants that give them the measured added resistivity is typically four times r²SCAN's. For other impurities r²SCAN's is typically off by a factor of 1.6, either way. Both missed our pass mark of 1.5. Defects nearly always lower the conductivity, so the tally of signs says little here."], "members": [{"member": "a vacancy", "r²SCAN": 8.15, "HSE06": 8.08, "PBEsol": 8.67}, {"member": "S", "r²SCAN": 7.1, "HSE06": 7.85, "PBEsol": 7.22}], "agreement": {"all methods": {"on_each_member's_sign": {"agree": 2, "disagree": 0}, "on_each_pair's_order": {"agree": 1, "disagree": 0}}, "HSE06 against r²SCAN": {"on_each_member's_sign": {"agree": 2, "disagree": 0}, "on_each_pair's_order": {"agree": 1, "disagree": 0}, "mean_difference": 0.34, "mean_absolute_difference_as_percent_of_the_mean_size": 5.4, "mean_absolute_difference_in_changes_between_members_as_percent_of_their_mean_size": 78.1}, "PBEsol against r²SCAN": {"on_each_member's_sign": {"agree": 2, "disagree": 0}, "on_each_pair's_order": {"agree": 1, "disagree": 0}, "mean_difference": 0.32, "mean_absolute_difference_as_percent_of_the_mean_size": 4.2, "mean_absolute_difference_in_changes_between_members_as_percent_of_their_mean_size": 38.1}}}, {"quantity": "the fall in the conductivity, as a mean over directions, at 300 K with 1e20 defects per cm³, in per cent", "methods_and_checks": ["Each value is from VASP's force constants in that method, our T-matrix for one defect, and phono3py's Boltzmann equation, with our own sum over the three lowest branches. HSE06 and PBEsol take part of their force constants from r²SCAN, so the three aren't independent. Scattering by free carriers is left out, and for dopants that give them the measured added resistivity is typically four times r²SCAN's. For other impurities r²SCAN's is typically off by a factor of 1.6, either way. Both missed our pass mark of 1.5. Defects nearly always lower the conductivity, so the tally of signs says little here."], "members": [{"member": "a vacancy", "r²SCAN": 11.6, "HSE06": 10.5, "PBEsol": 11.6}, {"member": "S", "r²SCAN": 10.3, "HSE06": 10.3, "PBEsol": 9.8}], "agreement": {"margin": 1.0, "all methods": {"on_each_member's_sign": {"agree": 2, "disagree": 0}, "on_each_pair's_order": {"agree": 0, "disagree": 0, "too_close_to_tell": 1}}, "HSE06 against r²SCAN": {"on_each_member's_sign": {"agree": 2, "disagree": 0}, "on_each_pair's_order": {"agree": 0, "disagree": 0, "too_close_to_tell": 1}, "mean_difference": -0.55, "mean_absolute_difference_as_percent_of_the_mean_size": 5.0, "mean_absolute_difference_in_changes_between_members_as_percent_of_their_mean_size": 84.6}, "PBEsol against r²SCAN": {"on_each_member's_sign": {"agree": 2, "disagree": 0}, "on_each_pair's_order": {"agree": 1, "disagree": 0}, "mean_difference": -0.25, "mean_absolute_difference_as_percent_of_the_mean_size": 2.3, "mean_absolute_difference_in_changes_between_members_as_percent_of_their_mean_size": 38.5}}}]}